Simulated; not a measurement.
{"formula": "K4RuO4", "space_group": "I4/m", "property": "orbital make-up of the electronic states", "method": {"name": "r²SCAN, with Löwdin's projections of the states", "program": "our DFT code", "known_error": "In our tests on 61 crystals, our DFT code and VASP agreed within 0.05 eV on a centre and 1 point on a share nine times in ten, but another choice of orbitals often changes a share by 10 to 60% of itself, and typically moves a centre by 0.1 eV, or by 0.3 for an early metal's d and 0.7 for a metal's p."}, "notes": ["Our DFT code projects the states on free atoms' orbitals, made orthogonal by Löwdin's method, and our own script averages over energy, so counts and shares are approximate.", "A shell's centre is the mean energy of the middle 80% of its filled states, over all its element's atoms, and its marks are the means around their 10% and 90% points. Its count includes its share of the bonds, so a formally empty shell has one too.", "What a shell has below the lowest energy that is counted, as in the 2s bands of N, O and F, is left out, so its count can be short.", "Energies are from the valence-band top, and states are counted down to −12 eV, or −17 for K 3p. A shell may have gaps between its marks, so its centre is a mean and needn't be a level. Weight in a distant band can pull a mark far out, and the centre too.", "The shares of the highest filled and the lowest empty state are means over any states that are degenerate with them. Those within 0.3 eV can differ, since a flatter band nearby can outweigh that state.", "The rest of the states lies in shells that aren't named, such as most elements' outer s, or in no orbital, as between the atoms. Most metals' empty p shells aren't projected on, so their neighbours' counts and shares take in part of that weight.", "The remaining notes are on the crystal's structure and ground state.", "r²SCAN can choose the wrong magnetic order, or give one to a crystal that really has none."], "caution": "The crystal's structure or ground state is in some doubt; see the notes after the results.", "values": {"filled_shells": {"K 3p": {"electrons_per_atom": 5.9, "centre_eV": -13.41, "lower_mark_eV": -13.7, "upper_mark_eV": -13.2}, "Ru 4d": {"electrons_per_atom": 6.0, "centre_eV": -3.14, "lower_mark_eV": -5.2, "upper_mark_eV": -0.2}, "O 2p": {"electrons_per_atom": 5.0, "centre_eV": -2.51, "lower_mark_eV": -4.7, "upper_mark_eV": -0.9}}, "shares_within_0.3_eV_of_the_valence_band_top_percent": {"O 2p": 52, "Ru 4d": 44, "the rest": 4}, "shares_within_0.3_eV_of_the_conduction_band_bottom_percent": {"Ru 4d": 48, "O 2p": 46, "the rest": 6}, "shares_of_the_highest_filled_state_percent": {"O 2p": 52, "Ru 4d": 45, "the rest": 3}, "shares_of_the_lowest_empty_state_percent": {"Ru 4d": 48, "O 2p": 45, "the rest": 7}}, "structure": {"cell": {"a": 7.771, "c": 5.388}, "sites": [["K", "8h", 0.2052, 0.4074, 0], ["Ru", "2a", 0, 0, 0], ["O", "8h", 0.0742, 0.7676, 0]], "relaxed_in": "r²SCAN", "starting_structure": "a calculated one, made by putting other elements into a structure from the Materials Project or the Crystallography Open Database and relaxing it with the learned potential PET-OMat"}, "ground_state": {"method": "r²SCAN", "program": "our DFT code", "energy_above_hull_meV_per_atom": 0, "magnetic_order": "antiferromagnetic"}, "notes_on_the_results": {"notes": ["The highest energy at which K 3p holds most of the states is −13.10 eV, and the next band begins 7.55 eV above that.", "The remaining notes are on the crystal's structure and ground state.", "Without a U, the gap in r²SCAN of a compound with moments on an open d shell can be several times too narrow.", "The ground state leaves out spin–orbit coupling, which is strong on Ru, and can change or remove the moments, and with them the order and any gap."]}, "run_times": {"this_property": ["Our DFT code, r²SCAN single point with density of states (18 atoms, 100 k-points, 700-point k-mesh for the density of states, spin-polarised): 3.5 min on 16 vCPUs (Intel Xeon)."]}}